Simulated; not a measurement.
{"material": "AlN with Mg on 8.33% of the cation sites and Ti on 8.33% of the cation sites, as a (0001) film at +3% biaxial strain", "series": ["AlN with 4 Mg on cation sites and 4 Ti on cation sites, in a cell of 48 formula units, as a film: the strain changes", "AlN with 4 X on cation sites and 4 Ti on cation sites, in a cell of 48 formula units, as a film at +3% strain: the element X changes", "AlN with 4 Mg on cation sites and 4 X on cation sites, in a cell of 48 formula units, as a film at +3% strain: the element X changes", "AlN with n Mg on cation sites and n Ti on cation sites, in a cell of 48 formula units, as a film at +3% strain: the number n changes"], "method": "Plane-wave PAW DFT in our DFT code, with static nuclei, in a neutral periodic cell of 48 formula units, Al40Mg4Ti4N48. Structures were searched with the learned potential PET-MAD, which also proposed the steps, and relaxed on r²SCAN+rVV10's forces at the k-point (¼, ¼, ¼). Values in r²SCAN, PBEsol and LDA are each relaxed again in that functional, on its own lattice, and HSE06's are single points on the r²SCAN+rVV10 structures. Energies, gaps and charges are taken on four k-points that include Γ, after a search for lower electronic states, which also tries spin in the main method, and in the others if the gap is narrow. A gap is between the last filled and the first empty level there, a defect's included. The smooth cutoff is centred at 570 eV, or 510 eV in HSE06. The film is a bulk cell with no surfaces, whose plane is held at this strain from the same composition's stress-free wurtzite phase (positive is tensile). Its height is free. The cations are in one fixed quasi-random arrangement. Coordinations are Hoppe's effective ones, with their weighted bond lengths. The layered structure is the wurtzite's own cell, relaxed with each column's mean buckling held at zero, so it needn't be a minimum. Two cells' levels are lined up by the mean electrostatic potential at their N atoms. There is no vibrational, surface or interface energy.", "known_errors": ["The checks against measurements give mean differences, for r²SCAN+rVV10 unless another method is named. Our marks were set beforehand. A value's is in brackets, and changes between compositions or stresses have to be within 50% of their size, with 80% going the right way.", "The lattice constant a, against AlScN and GaScN films: 0.8% off on 13 values (mark 1%); the changes are 31% off; 9 of 9 go the right way. This met our marks.", "The ratio c/a, against AlScN, AlBN, GaScN and ZnMgO films: 0.9% off on 20 values (mark 1.5%); the changes are 33% off; 12 of 12 go the right way. This met our marks.", "The HSE06 gap, against AlScN, AlBN, AlYN and ZnMgO films: 12% off on 13 values (mark 10%); the changes are 39% off; 7 of 8 go the right way. This missed our marks.", "The dopant's share past which rock salt is lower than wurtzite, against where it first appears in films: 33% off on 4 values (mark 25%). This missed our marks. It's 49% against 35 to 40% in AlScN, 37% against 58% in ZnMgO, and 19% against 30% in AlCrN.", "Other dopants weren't checked, nor the effects of vacancies or strain.", "VASP's r²SCAN+rVV10 differs by 1% on 7 energies (of 339 meV per formula unit on average).", "In undoped crystals, on 33 energies (of 350 meV per formula unit on average), the differences from the RPA are 3% for r²SCAN+rVV10, 5% for r²SCAN, 9% for PBEsol, 6% for LDA and 4% for HSE06.", "A doped cell's stress-free phases are searched twice, the second time harder. So a lower form may remain.", "Another quasi-random arrangement of the dopants changed 36 energies between phases by 5% on average, and 27 meV per formula unit at most."], "energy_over_the_wurtzite_phase_meV_per_formula_unit": {"layered hexagonal (held flat)": {"r²SCAN+rVV10": 121.8, "r²SCAN": 131.0, "PBEsol": 94.8, "LDA": 88.3, "HSE06": 122.2, "methods_agree_on_the_sign": "yes"}}, "lowest_of_these": {"r²SCAN+rVV10": "wurtzite", "r²SCAN": "wurtzite", "PBEsol": "wurtzite", "LDA": "wurtzite", "HSE06": "wurtzite"}, "changes": {"from": "AlN with Mg on 8.33% of the cation sites and Ti on 8.33% of the cation sites, as a (0001) film at 0% biaxial strain", "the layered hexagonal (held flat) phase's energy over the wurtzite phase's, in meV per formula unit": {"r²SCAN+rVV10": -196.9, "r²SCAN": -194.5, "PBEsol": -188.2, "LDA": -195.6, "HSE06": -193.9, "methods_agree_on_the_sign": "yes"}, "the wurtzite phase's gap, in eV": {"r²SCAN+rVV10": -0.19, "r²SCAN": -0.18, "PBEsol": -0.18, "LDA": -0.2, "HSE06": -0.18, "methods_agree_on_the_sign": "yes"}, "the wurtzite phase's last filled and first empty levels, in eV": {"HSE06": [0.27, 0.09]}}, "phases": {"wurtzite": {"search": "PET-MAD relaxed 17 starts, of which 17 kept this phase, and r²SCAN+rVV10 refined 1.", "r²SCAN+rVV10": {"a_A": 3.241, "c_A": 4.853, "c_over_a": 1.497, "mean_u": 0.3963, "least_and_most_buckling_of_a_column_A": [0.35, 0.56], "volume_per_cation_site_A3": 22.08, "by_element": {"Al": {"coordination": 4.0, "bond_A": 1.916, "bader_charge_e": 2.5}, "Mg": {"coordination": 4.0, "bond_A": 2.08, "bader_charge_e": 1.7}, "Ti": {"coordination": 3.9, "bond_A": 1.948, "bader_charge_e": 2.06}, "N": {"coordination": 3.9, "bond_A": 1.927, "bader_charge_e": -2.39}}, "mean_stress_in_the_plane_GPa": 11.1}, "r²SCAN": {"a_A": 3.245, "c_A": 4.865}, "PBEsol": {"a_A": 3.25, "c_A": 4.845}, "LDA": {"a_A": 3.225, "c_A": 4.8}, "gap_eV": {"r²SCAN+rVV10": 2.09, "r²SCAN": 2.1, "PBEsol": 1.8, "LDA": 1.77, "HSE06": 3.03}}, "layered hexagonal (held flat)": {"r²SCAN+rVV10": {"a_A": 3.241, "c_A": 4.267, "c_over_a": 1.316, "mean_u": 0.5, "least_and_most_buckling_of_a_column_A": [0.0, 0.0], "volume_per_cation_site_A3": 19.41, "by_element": {"Al": {"coordination": 4.2, "bond_A": 1.906, "bader_charge_e": 2.53}, "Mg": {"coordination": 4.6, "bond_A": 2.029, "bader_charge_e": 1.7}, "Ti": {"coordination": 4.5, "bond_A": 1.947, "bader_charge_e": 2.06}, "N": {"coordination": 4.3, "bond_A": 1.917, "bader_charge_e": -2.42}}, "mean_stress_in_the_plane_GPa": -12.4}, "r²SCAN": {"a_A": 3.245, "c_A": 4.276}, "PBEsol": {"a_A": 3.25, "c_A": 4.269}, "LDA": {"a_A": 3.225, "c_A": 4.226}, "gap_eV": {"r²SCAN+rVV10": 1.39, "r²SCAN": 1.39, "PBEsol": 1.1, "LDA": 1.07, "HSE06": 2.29}, "last_filled_and_first_empty_levels'_shifts_from_the_wurtzite_phase_eV": {"HSE06": [0.77, 0.03]}}}, "r²SCAN+rVV10_structure_of_the_wurtzite_phase": {"cell_A": [[9.724, 0.0, 0.0], [0.0, 11.229, 0.0], [0.0, 0.0, 9.707]], "fractional_positions": {"Al": "0.9999 0.9989 0.9999; 0.1667 0.2477 0.9984; 0.0026 0.1639 0.2513; 0.1634 0.4100 0.2507; 0.9993 0.9988 0.5027; 0.1661 0.2468 0.5034; 0.9991 0.1664 0.7510; 0.1634 0.4128 0.7498; 0.0031 0.5009 0.9962; 0.1642 0.7523 0.9971; 0.0006 0.6679 0.2536; 0.1639 0.9215 0.2524; 0.9985 0.5011 0.5046; 0.1592 0.7558 0.5048; 0.9994 0.6684 0.7508; 0.1653 0.9191 0.7528; 0.3328 0.9986 0.9983; 0.5008 0.2511 0.9997; 0.3327 0.1677 0.2507; 0.4997 0.4088 0.2495; 0.4996 0.2447 0.5038; 0.3347 0.1618 0.7522; 0.3327 0.4968 0.0034; 0.4986 0.7519 0.9950; 0.5034 0.9254 0.2539; 0.5047 0.7562 0.5038; 0.4986 0.9174 0.7524; 0.8326 0.2491 0.9960; 0.6646 0.1625 0.2520; 0.6685 0.9986 0.5034; 0.8334 0.2458 0.5024; 0.6654 0.1667 0.7520; 0.8347 0.4175 0.7532; 0.6637 0.4992 0.9938; 0.8380 0.7518 0.9970; 0.8331 0.9230 0.2530; 0.6700 0.5001 0.5047; 0.8367 0.7531 0.5033; 0.6710 0.6693 0.7519; 0.8363 0.9171 0.7525", "Mg": "0.3321 0.0008 0.4979; 0.5014 0.4128 0.7459; 0.3322 0.6697 0.7505; 0.6675 0.0005 0.9931", "Ti": "0.3301 0.6687 0.2355; 0.3305 0.4979 0.4934; 0.8356 0.4141 0.2427; 0.6694 0.6692 0.2435", "N": "0.9989 0.0020 0.1962; 0.1640 0.2492 0.1946; 0.9992 0.1660 0.4467; 0.1571 0.4143 0.4452; 0.9994 0.0031 0.6978; 0.1650 0.2483 0.6991; 0.9991 0.1670 0.9474; 0.1673 0.4161 0.9478; 0.0039 0.5017 0.1959; 0.1610 0.7524 0.1972; 0.9982 0.6640 0.4472; 0.1525 0.9120 0.4426; 0.9997 0.4993 0.6994; 0.1539 0.7567 0.6974; 0.0010 0.6646 0.9486; 0.1649 0.9167 0.9512; 0.3325 0.0008 0.1996; 0.5014 0.2474 0.1977; 0.3314 0.1813 0.4420; 0.5075 0.4158 0.4477; 0.3309 0.9981 0.7097; 0.4991 0.2360 0.6945; 0.3332 0.1676 0.9504; 0.4972 0.4191 0.9612; 0.3307 0.4940 0.2080; 0.5019 0.7547 0.1979; 0.3325 0.6725 0.4409; 0.5124 0.9126 0.4452; 0.3191 0.4943 0.6810; 0.5135 0.7533 0.6955; 0.3315 0.6637 0.9733; 0.4885 0.9098 0.9467; 0.6691 0.0011 0.2059; 0.8346 0.2478 0.1973; 0.6688 0.1667 0.4478; 0.8346 0.4157 0.4414; 0.6700 0.0001 0.7018; 0.8345 0.2528 0.6971; 0.6672 0.1809 0.9446; 0.8352 0.4187 0.9535; 0.6641 0.4981 0.1969; 0.8379 0.7521 0.1978; 0.6700 0.6654 0.4406; 0.8348 0.9160 0.4490; 0.6810 0.5070 0.6963; 0.8349 0.7502 0.6974; 0.6682 0.6669 0.9540; 0.8470 0.9098 0.9448"}}, "run_times": ["one phase's search with PET-MAD, and its r²SCAN+rVV10 relaxations in our DFT code, 2 runs (96 atoms): 142 to 218 s each on 4 vCPUs (AMD EPYC).", "one phase's r²SCAN+rVV10 relaxations in our DFT code as a clamped film, with starts and steps from PET-MAD (96 atoms): 93 s on 8 vCPUs (Intel Xeon).", "one route's r²SCAN+rVV10 relaxations and elastic bands in our DFT code, with starts and steps from PET-MAD (96 atoms): 482 s on 8 vCPUs (AMD EPYC 9755).", "r²SCAN+rVV10 single points in our DFT code, with a search for lower electronic states and Bader charges (96 atoms): 348 s on 8 vCPUs (AMD EPYC 9755).", "the phases, bands and saddle relaxed again in r²SCAN, in our DFT code, with steps from PET-MAD (96 atoms): 358 s on 8 vCPUs (AMD EPYC 9755).", "r²SCAN single points in our DFT code, with a search for lower electronic states (96 atoms): 203 s on 8 vCPUs (AMD EPYC 9755).", "the phases, bands and saddle relaxed again in PBEsol, in our DFT code, with steps from PET-MAD (96 atoms): 380 s on 8 vCPUs (AMD EPYC 9755).", "PBEsol single points in our DFT code, with a search for lower electronic states (96 atoms): 47 s on 8 vCPUs (AMD EPYC 9755).", "the phases, bands and saddle relaxed again in LDA, in our DFT code, with steps from PET-MAD (96 atoms): 234 s on 8 vCPUs (AMD EPYC 9755).", "LDA single points in our DFT code, with a search for lower electronic states (96 atoms): 50 s on 8 vCPUs (AMD EPYC 9755).", "HSE06 single points in our DFT code, with a search for lower electronic states (96 atoms): 26 s on one H100."]}